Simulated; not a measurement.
{"formula": "Cs3Ca2PbI9", "space_group": "P-3m1", "property": "electric field gradients and quadrupole couplings", "method": {"name": "r²SCAN+rVV10", "program": "dft", "known_error": "In our tests on 74 crystals, 83 quadrupole couplings of various elements lay typically 10% from the measured ones, and within 25% four times in five, though small ones can be far off."}, "notes": ["The gradients are for atoms at rest. Vzz is the tensor's principal value of largest size. A coupling is the size of eQVzz/h, for the isotope's tabulated quadrupole moment Q (Stone, IAEA, INDC(NDS)-0833, 2021). A site's number counts its element's sites in the structure's order.", "Spin–orbit coupling is left out, which can move the gradients at and beside Pb and I. In our tests it moved some heavy elements' by next to nothing, and Bi's in Bi₂Se₃ by over half.", "We haven't compared a gradient at Pb with measurement, so the known error doesn't cover it.", "The remaining notes are on the crystal's structure and ground state.", "Without spin–orbit coupling, the gap in r²SCAN+rVV10 of a halide of Tl or Pb is typically about 10% too narrow.", "With spin–orbit coupling a gap in r²SCAN+rVV10 is usually too narrow, so it needn't be nearer the real one than the gap without."], "values": {"sites": {"Cs1": {"Vzz_1e21_V_per_m2": -0.073, "asymmetry": 0.0, "isotope": "133Cs", "quadrupole_coupling_size_MHz": 0.0061, "highest_NQR_line_MHz": 0.0013}, "Cs2": {"Vzz_1e21_V_per_m2": 0.039, "asymmetry": 0.0, "isotope": "133Cs", "quadrupole_coupling_size_MHz": 0.0033, "highest_NQR_line_MHz": 0.0007}, "Ca": {"Vzz_1e21_V_per_m2": 0.029, "asymmetry": 0.0, "isotope": "43Ca", "quadrupole_coupling_size_MHz": 0.029, "highest_NQR_line_MHz": 0.006}, "Pb": {"Vzz_1e21_V_per_m2": -0.23, "asymmetry": 0.0}, "I1": {"Vzz_1e21_V_per_m2": 12.6, "asymmetry": 0.01, "Vzz_axis": "towards a neighbouring Ca", "isotope": "127I", "quadrupole_coupling_size_MHz": 210, "highest_NQR_line_MHz": 63.1}, "I2": {"Vzz_1e21_V_per_m2": 21.8, "asymmetry": 0.0, "Vzz_axis": "along its bonds to Ca and Pb", "isotope": "127I", "quadrupole_coupling_size_MHz": 362, "highest_NQR_line_MHz": 109}}}, "structure": {"cell": {"a": 8.724, "c": 10.689}, "sites": [["Cs", "1a", 0, 0, 0], ["Cs", "2d", "1/3", "2/3", 0.3359], ["Ca", "2d", "1/3", "2/3", 0.8388], ["Pb", "1b", 0, 0, 0.5], ["I", "3e", 0.5, 0, 0], ["I", "6i", 0.1694, 0.8306, 0.6705]], "relaxed_in": "r²SCAN+rVV10", "starting_structure": "a calculated one from the Alexandria database"}, "ground_state": {"method": "r²SCAN+rVV10", "program": "dft", "energy_above_hull_meV_per_atom": 47, "magnetic_order": "none"}, "notes_on_the_results": {"notes": ["By Löwdin's projections, I1's p orbital along the axis of Vzz holds 1.76 electrons, and the two across it 1.85 each on average; I2's p orbital along the axis of Vzz holds 1.68 electrons, and the two across it 1.87 each on average. These counts move charge from anions to cations, so they compare only between sites with like neighbours, and to about 0.03 electron. In our tests an imbalance of under 0.2 electron followed the gradient poorly."]}, "run_times": {"this_property": ["r²SCAN+rVV10 single point with electric field gradients (15 atoms, 72 k-points): 7 s on 16 vCPUs (AMD EPYC).", "r²SCAN+rVV10 single point (15 atoms, 72 k-points): 11 s on 16 vCPUs (AMD EPYC).", "Together these used 4.8 vCPU-minutes."]}}